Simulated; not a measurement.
{"formula": "Zr6CI14", "space_group": "Cmce", "property": "Bader charges", "method": {"name": "r²SCAN+rVV10, with Bader's analysis of the density", "program": "our DFT code", "known_error": "In our tests on over 100 crystals, our DFT code's and VASP's mean charges of an element differed by 0.01 e in the median, and by about 0.3 e at most, in perchlorates, where our DFT code's match a calculation with all the electrons."}, "notes": ["Sites are numbered by element in the order of the structure's list, and are given only where an element's atoms differ by 0.05 e or more.", "A Bader charge is not an oxidation state: in a salt it's usually smaller, and in an alloy it also counts how the atoms share the space.", "Our own script averages the atoms' charges, and gives any maximum of the density on a bond between two like atoms of a non-metal or metalloid to those atoms.", "The values leave out spin–orbit coupling."], "caution": "The crystal's structure or ground state is in some doubt; see the notes after the results.", "structure": {"cell": {"a": 15.774, "b": 14.315, "c": 12.886}, "sites": [["Zr", "8f", 0, 0.1336, 0.0966], ["Zr", "16g", 0.1067, 0.0636, 0.8909], ["C", "4a", 0, 0, 0], ["I", "8d", 0.2536, 0, 0], ["I", "8e", 0.25, 0.3475, 0.25], ["I", "8f", 0, 0.1522, 0.7338], ["I", "16g", 0.1248, 0.0909, 0.2498], ["I", "16g", 0.1252, 0.2425, 0.991]], "relaxed_in": "r²SCAN+rVV10", "starting_structure": "a calculated one from the Materials Project"}, "values": {"mean_charges_e": {"Zr": 1.72, "C": -2.43, "I": -0.56}, "charges_of_unlike_sites_e": {"I1": -0.54, "I2": -0.62, "I3": -0.59, "I4": -0.55, "I5": -0.55}, "mean_basin_volumes_Å3": {"Zr": 14.9, "C": 16.9, "I": 42.6}}, "ground_state": {"method": "r²SCAN+rVV10", "program": "our DFT code", "energy_above_hull_meV_per_atom": 0, "magnetic_order": "none"}, "notes_on_the_results": {"notes": ["The basins leave out 3% of the cell, where the density is under 0.001 electrons per bohr³.", "The remaining notes are on the crystal's structure and ground state.", "At its size, the gap in r²SCAN+rVV10 is typically 20 to 40% too narrow, by our tests, and can be under half the real one."]}, "run_times": {"this_property": ["Our DFT code, r²SCAN+rVV10 single point with Bader charges (42 atoms, 32 k-points): 89 s on 16 vCPUs (Intel Xeon)."]}}